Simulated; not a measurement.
{"material": "amorphous Dy₀.₈Al₀.₂O₁.₀₉N₀.₂₇ on InGaAs₂", "family": "amorphous insulators on silicon, germanium and other cubic channels", "design": {"channel": "InGaAs2", "host": "Dy", "guest": "Al", "share": 0.2, "nitrogen": 0.2}, "what": "one cell of amorphous Dy₀.₈Al₀.₂O₁.₀₉N₀.₂₇", "formula": "Al9Dy35N12O48", "method": "Quenched from the melt with the learned potential PET-MAD, which also gave the vibrations, and relaxed with its cell in r²SCAN (our DFT code). The gap with vibrations is from one snapshot, so its difference from the gap at rest is noisy. A gap is at Γ. It passes over one filled level for every 20 anions, and up to as many empty ones that are spread over fewer than ten atoms. The optical permittivity is from r²SCAN in VASP.", "check_against_measurements": {"summary": "This method failed its check, against internal photoemission from one group on 12 channels and photoemission from seven groups on silicon. Between channels, a change in the insulator's conduction edge over the channel's valence edge was 0.68 eV off (root mean square), where 0.5 was allowed and predicting no change gives 0.70. A change of insulator was 0.69 eV off for electrons, against 0.64, and 0.87 for holes, against 0.92. Without silica, both were about twice as far off as predicting no change. Against internal photoemission, the conduction edges of insulators other than silica lay 0.5 eV too low on silicon, on average, and 0.5 eV too high on germanium. Barriers for holes were 0.7 eV too high on average, and Al₂O₃'s and HfO₂'s on silicon 0.9 to 2.3 eV too high. Nine of the alloy channels weren't compared, SiGe among them. The channel's gap, which the barrier for electrons subtracts, is unchecked, as are the density, the permittivity and the bonds.", "properties": {}}, "known_limit": "Where our DFT code holds a lanthanide's 4f shell in the core, it uses pslibrary's PAW files with an added f projector. That projector was set by agreement with VASP, so a repeat in VASP isn't wholly independent.", "caveats": ["The learned potential treated Dy as Y. DFT has Dy with its 4f shell in the core, so the edges leave out any 4f levels.", "By our own rule, a cell is partly crystallised if its cations' strongest Bragg peak is over half a perfect crystal's. Glassy ones have 0.15 to 0.4 of it, and some lie between.", "The hybrid's gaps of these glasses can miss those of real films by about 2 eV either way. Silica's is 9.9 eV against a measured 8.9 (Afanas'ev and Stesmans, 2000)."], "quench_ps": 13.8, "partly_crystallised": false, "density_g_cm3": 7.301, "optical_permittivity_zz": 4.094, "gap_ev": {"r2scan": 2.77, "hse06": 3.531, "dielectric_dependent_pbe0": 4.209, "dielectric_dependent_pbe0_with_vibrations": 4.036}, "cations": {"Al": {"anions_around": 4.222, "median_bond_angstrom": 1.806}, "Dy": {"anions_around": 5.943, "median_bond_angstrom": 2.312}}, "largest_force_left_ev_angstrom": 0.029, "structure_from_learned_potential": {"lattice_angstrom": [[11.627, 0.0, 0.0], [0.0, 11.627, 0.0], [0.0, 0.0, 11.627]], "sites_fractional": [["Al", 0.1412, 0.0548, 0.3757], ["Al", 0.7131, 0.8508, 0.4747], ["O", 0.4555, 0.0441, 0.6457], ["Dy", 0.4647, 0.1381, 0.4901], ["O", 0.0214, 0.8082, 0.6222], ["O", 0.9849, 0.0391, 0.6356], ["N", 0.7936, 0.7397, 0.8751], ["Dy", 0.8107, 0.2582, 0.1093], ["O", 0.2235, 0.3299, 0.2892], ["Dy", 0.6556, 0.8395, 0.7831], ["Al", 0.8079, 0.153, 0.8761], ["O", 0.6854, 0.7009, 0.4879], ["Dy", 0.585, 0.9801, 0.1831], ["Dy", 0.4172, 0.862, 0.9728], ["Al", 0.1555, 0.8005, 0.5458], ["Dy", 0.2522, 0.3574, 0.0871], ["O", 0.4951, 0.5637, 0.2128], ["O", 0.7314, 0.8807, 0.0924], ["O", 0.166, 0.3782, 0.9071], ["N", 0.0105, 0.3059, 0.1119], ["O", 0.3391, 0.2795, 0.5845], ["Dy", 0.9963, 0.4946, 0.0822], ["Dy", 0.1444, 0.9701, 0.7609], ["O", 0.5336, 0.5132, 0.6124], ["Dy", 0.4645, 0.4153, 0.3112], ["O", 0.8148, 0.315, 0.3098], ["N", 0.4347, 0.3061, 0.1582], ["Dy", 0.38, 0.6327, 0.0882], ["Dy", 0.7379, 0.3819, 0.7712], ["O", 0.536, 0.9478, 0.872], ["O", 0.2097, 0.1654, 0.0497], ["O", 0.199, 0.5309, 0.1147], ["O", 0.659, 0.2394, 0.6823], ["O", 0.1156, 0.9253, 0.4572], ["Dy", 0.832, 0.8314, 0.2362], ["O", 0.4294, 0.785, 0.4277], ["Dy", 0.8584, 0.9233, 0.9615], ["Dy", 0.3323, 0.8656, 0.289], ["O", 0.1727, 0.6731, 0.472], ["O", 0.7388, 0.6727, 0.2067], ["N", 0.9084, 0.1146, 0.9929], ["N", 0.1031, 0.3488, 0.5106], ["Dy", 0.0198, 0.3232, 0.3213], ["Dy", 0.1684, 0.5844, 0.2994], ["O", 0.6557, 0.1293, 0.4655], ["O", 0.2676, 0.9778, 0.9073], ["O", 0.6635, 0.8745, 0.3291], ["Dy", 0.4793, 0.5754, 0.7974], ["Dy", 0.1213, 0.7865, 0.037], ["O", 0.4508, 0.0363, 0.3224], ["O", 0.2172, 0.7392, 0.2024], ["O", 0.7993, 0.4659, 0.0871], ["Dy", 0.3387, 0.1468, 0.225], ["Dy", 0.048, 0.0782, 0.1422], ["O", 0.3234, 0.4573, 0.4487], ["Dy", 0.1708, 0.5179, 0.5843], ["Dy", 0.5654, 0.7087, 0.3103], ["O", 0.0402, 0.6388, 0.9582], ["N", 0.9896, 0.528, 0.2715], ["O", 0.6266, 0.4831, 0.8819], ["Dy", 0.9639, 0.7105, 0.7898], ["O", 0.5243, 0.6906, 0.9567], ["N", 0.4632, 0.8114, 0.1662], ["Dy", 0.8175, 0.1091, 0.3591], ["O", 0.5063, 0.7412, 0.7208], ["O", 0.7312, 0.1088, 0.1958], ["O", 0.4194, 0.0419, 0.0786], ["O", 0.8567, 0.2135, 0.5285], ["O", 0.8955, 0.2646, 0.7963], ["Al", 0.2431, 0.3039, 0.4512], ["Dy", 0.0453, 0.237, 0.9249], ["Dy", 0.287, 0.2945, 0.7671], ["Dy", 0.7959, 0.5077, 0.2744], ["O", 0.5109, 0.3219, 0.4681], ["N", 0.3191, 0.4825, 0.7086], ["O", 0.0772, 0.5736, 0.7309], ["Dy", 0.5513, 0.1134, 0.7944], ["N", 0.0107, 0.1245, 0.323], ["O", 0.6452, 0.4943, 0.3954], ["O", 0.0337, 0.8679, 0.8751], ["O", 0.2581, 0.1467, 0.4208], ["O", 0.2025, 0.0057, 0.242], ["Dy", 0.7662, 0.0664, 0.6194], ["Al", 0.9771, 0.9271, 0.5342], ["Al", 0.329, 0.1033, 0.9705], ["Dy", 0.697, 0.6395, 0.0085], ["N", 0.4116, 0.2135, 0.8883], ["O", 0.6964, 0.2465, 0.9358], ["O", 0.6506, 0.9069, 0.6001], ["O", 0.9795, 0.8918, 0.1231], ["N", 0.849, 0.9269, 0.4498], ["O", 0.2529, 0.8587, 0.6441], ["Dy", 0.5194, 0.3427, 0.9897], ["Al", 0.6572, 0.5607, 0.536], ["N", 0.7536, 0.0241, 0.8069], ["O", 0.1404, 0.1678, 0.7684], ["Al", 0.415, 0.4209, 0.5736], ["Dy", 0.2043, 0.556, 0.8692], ["Dy", 0.7001, 0.3176, 0.492], ["Dy", 0.0083, 0.2288, 0.6285], ["O", 0.2778, 0.7222, 0.9459], ["Dy", 0.44, 0.8573, 0.5999], ["O", 0.3829, 0.4792, 0.9614], ["O", 0.7602, 0.4716, 0.6063]]}, "structure_after_r2scan": {"lattice_angstrom": [[11.517, -0.122, -0.055], [-0.122, 11.722, -0.054], [-0.055, -0.054, 11.569]], "sites_fractional": [["Al", 0.1437, 0.0552, 0.376], ["Al", 0.7135, 0.8464, 0.4714], ["O", 0.4633, 0.0417, 0.6477], ["Dy", 0.4639, 0.1375, 0.4927], ["O", 0.0227, 0.8094, 0.621], ["O", 0.9835, 0.0378, 0.6329], ["N", 0.7933, 0.7402, 0.8703], ["Dy", 0.8124, 0.2588, 0.1109], ["O", 0.238, 0.3253, 0.2913], ["Dy", 0.6568, 0.8428, 0.7827], ["Al", 0.8084, 0.1546, 0.8751], ["O", 0.6856, 0.6971, 0.4831], ["Dy", 0.5851, 0.9799, 0.1841], ["Dy", 0.4184, 0.8598, 0.972], ["Al", 0.1572, 0.8021, 0.5444], ["Dy", 0.2584, 0.358, 0.0859], ["O", 0.4041, 0.5848, 0.2649], ["O", 0.7296, 0.8834, 0.0908], ["O", 0.1666, 0.3778, 0.9079], ["N", 0.0147, 0.3048, 0.114], ["O", 0.3436, 0.2768, 0.5923], ["Dy", 0.0038, 0.4936, 0.085], ["Dy", 0.1438, 0.9702, 0.7587], ["O", 0.5338, 0.5145, 0.6121], ["Dy", 0.4549, 0.4182, 0.317], ["O", 0.8171, 0.3187, 0.3112], ["N", 0.4455, 0.3135, 0.1563], ["Dy", 0.3775, 0.6327, 0.0859], ["Dy", 0.7402, 0.3792, 0.762], ["O", 0.5387, 0.9487, 0.8754], ["O", 0.2117, 0.1654, 0.0495], ["O", 0.2001, 0.5294, 0.1072], ["O", 0.6564, 0.2372, 0.678], ["O", 0.1184, 0.9262, 0.4567], ["Dy", 0.8277, 0.8297, 0.2329], ["O", 0.4301, 0.7957, 0.4272], ["Dy", 0.8588, 0.9263, 0.9611], ["Dy", 0.3325, 0.8696, 0.2859], ["O", 0.1776, 0.6751, 0.4724], ["O", 0.7311, 0.6686, 0.2024], ["N", 0.9067, 0.116, 0.9937], ["N", 0.1043, 0.3442, 0.5138], ["Dy", 0.0242, 0.3263, 0.3233], ["Dy", 0.1915, 0.5901, 0.2981], ["O", 0.6539, 0.127, 0.4609], ["O", 0.2664, 0.9739, 0.9091], ["O", 0.6601, 0.8708, 0.3269], ["Dy", 0.4814, 0.5756, 0.7986], ["Dy", 0.1209, 0.7914, 0.0345], ["O", 0.451, 0.0376, 0.3213], ["O", 0.2116, 0.7443, 0.1991], ["O", 0.8027, 0.4637, 0.0907], ["Dy", 0.3438, 0.1505, 0.2252], ["Dy", 0.0491, 0.0805, 0.1433], ["O", 0.3186, 0.4526, 0.4598], ["Dy", 0.1671, 0.5182, 0.5821], ["Dy", 0.5549, 0.7066, 0.3115], ["O", 0.038, 0.6418, 0.9585], ["N", 0.9998, 0.5242, 0.2734], ["O", 0.6325, 0.4823, 0.8757], ["Dy", 0.9652, 0.7126, 0.7889], ["O", 0.5278, 0.6841, 0.9631], ["N", 0.4633, 0.8098, 0.1642], ["Dy", 0.8216, 0.1048, 0.3604], ["O", 0.5014, 0.7436, 0.728], ["O", 0.7351, 0.1086, 0.1971], ["O", 0.4194, 0.0409, 0.0803], ["O", 0.8556, 0.2124, 0.5278], ["O", 0.8968, 0.265, 0.7952], ["Al", 0.2461, 0.3014, 0.4577], ["Dy", 0.047, 0.2346, 0.9266], ["Dy", 0.2863, 0.2947, 0.7718], ["Dy", 0.8026, 0.5106, 0.2745], ["O", 0.5083, 0.3197, 0.4661], ["N", 0.3169, 0.4831, 0.7109], ["O", 0.0726, 0.5712, 0.7308], ["Dy", 0.5531, 0.1135, 0.7991], ["N", 0.0144, 0.1271, 0.3243], ["O", 0.6339, 0.4984, 0.3818], ["O", 0.0328, 0.8702, 0.8736], ["O", 0.262, 0.1464, 0.4249], ["O", 0.2044, 0.0095, 0.2413], ["Dy", 0.7613, 0.0669, 0.6166], ["Al", 0.9777, 0.9254, 0.5318], ["Al", 0.3288, 0.1004, 0.9711], ["Dy", 0.7032, 0.6342, 0.0015], ["N", 0.4116, 0.2126, 0.8911], ["O", 0.6968, 0.2467, 0.9322], ["O", 0.6528, 0.901, 0.5978], ["O", 0.9776, 0.8953, 0.1203], ["N", 0.8502, 0.9227, 0.443], ["O", 0.2544, 0.8614, 0.6455], ["Dy", 0.5245, 0.3429, 0.9859], ["Al", 0.6548, 0.5572, 0.5279], ["N", 0.7521, 0.0265, 0.8044], ["O", 0.1423, 0.1647, 0.7704], ["Al", 0.4119, 0.4214, 0.5812], ["Dy", 0.2012, 0.5548, 0.87], ["Dy", 0.7004, 0.3139, 0.4801], ["Dy", 0.0087, 0.2254, 0.63], ["O", 0.2775, 0.7204, 0.9462], ["Dy", 0.4411, 0.8582, 0.6025], ["O", 0.3876, 0.4772, 0.9609], ["O", 0.7585, 0.4662, 0.5925]]}, "run_times": ["r²SCAN and HSE06 on the channel's crystal in our DFT code (8 atoms): 279 s on 16 vCPUs (AMD EPYC).", "melt, quench and vibrations of the glass with PET-MAD, 6 runs (104 atoms): 2,412 to 2,528 s each on 4 vCPUs (AMD EPYC).", "r²SCAN relaxation of the glass in our DFT code, 6 runs (104 atoms): 136 to 326 s each on 16 vCPUs (AMD EPYC, Intel Xeon).", "levels of the glass in our DFT code, once with HSE06 and twice with dielectric-dependent PBE0, 6 runs (104 atoms): 237 to 625 s each on 16 vCPUs (AMD EPYC, Intel Xeon).", "melt and quench of the insulator on the channel with PET-MAD, 10 runs (241 atoms): 573 to 3,084 s each on 16 vCPUs (AMD EPYC, Intel Xeon).", "r²SCAN relaxation of the stack in our DFT code, 10 runs (241 atoms): 397 to 1,240 s each on 16 vCPUs (AMD EPYC, Intel Xeon)."]}